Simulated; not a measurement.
{"material": "amorphous Ba₀.₅Zr₀.₅O₁.₂₉N₀.₁₄ on 4H-SiC", "family": "amorphous insulators on GaN and silicon carbide", "design": {"channel": "4H-SiC", "host": "Zr", "guest": "Ba", "share": 0.5, "nitrogen": 0.1}, "what": "one cell of amorphous Ba₀.₅Zr₀.₅O₁.₂₉N₀.₁₄", "formula": "Ba20Zr20N6O51", "method": "Quenched from the melt with the learned potential PET-MAD, which also gave the vibrations, and relaxed with its cell in r²SCAN (our DFT code). The gap with vibrations is from one snapshot, so its difference from the gap at rest is noisy. A gap is at Γ. It passes over one filled level for every 20 anions, and up to as many empty ones that are spread over fewer than ten atoms. The optical permittivity is from r²SCAN in VASP.", "check_against_measurements": {"summary": "Barriers for holes were compared with 18 photoemission values from three groups, mostly of simple oxides on GaN. A change of insulator within one group's values was 0.63 eV off, against 1.03 eV for predicting no change, but among the metal oxides alone it was hardly better than predicting no change. Barriers for electrons failed the same check (1.6 eV off, no better than no change), and oxynitrides, the interface's own dipole and the other properties are unchecked.", "properties": {"barrier for holes": {"bar": "missed, with an error in a change of 0.63 eV, where 0.5 was allowed and predicting no change gives 1.03", "least_change_taken_as_resolved": "0.65 eV"}}, "failed": {"barrier for electrons": "an error in a change of 1.63 eV, against a bar of 0.50 and 1.60 for predicting no change"}}, "known_limit": "Against 12 measured cases on GaN and SiC, ten of this method's conduction edges were within about 0.8 eV, as often high as low. MgO's was about 3 eV too low, and that of an oxide of Al and Ti 1.5 eV too high. So a change in the barrier for electrons between insulators was no better than predicting none.", "caveats": ["By our own rule, a cell is partly crystallised if its cations' strongest Bragg peak is over half a perfect crystal's. Glassy ones have 0.15 to 0.4 of it, and some lie between.", "The hybrid's gaps of these glasses can miss those of real films by about 2 eV either way. Silica's is 9.9 eV against a measured 8.9 (Afanas'ev and Stesmans, 2000), and MgO's barriers on GaN are 2.3 eV for holes and 0.1 for electrons, against a measured 1.2 and 2.8 (Supardan and colleagues, 2019)."], "quench_ps": 13.8, "partly_crystallised": false, "density_g_cm3": 5.141, "optical_permittivity_zz": 3.941, "gap_ev": {"r2scan": 3.21, "hse06": 4.002, "dielectric_dependent_pbe0": 4.765, "dielectric_dependent_pbe0_with_vibrations": 4.742}, "cations": {"Ba": {"anions_around": 5.65, "median_bond_angstrom": 2.717}, "Zr": {"anions_around": 5.45, "median_bond_angstrom": 2.094}}, "largest_force_left_ev_angstrom": 0.151, "structure_from_learned_potential": {"lattice_angstrom": [[12.195, 0.0, 0.0], [0.0, 12.195, 0.0], [0.0, 0.0, 12.195]], "sites_fractional": [["Ba", 0.6475, 0.8642, 0.7407], ["O", 0.871, 0.6983, 0.9081], ["N", 0.5979, 0.801, 0.9724], ["Zr", 0.8672, 0.3649, 0.3285], ["Ba", 0.2276, 0.0552, 0.0028], ["Zr", 0.3226, 0.7665, 0.7655], ["Zr", 0.3841, 0.1562, 0.2327], ["Ba", 0.4081, 0.5215, 0.2811], ["O", 0.8897, 0.8423, 0.0965], ["O", 0.2556, 0.4926, 0.1373], ["O", 0.0617, 0.6541, 0.4633], ["Ba", 0.1287, 0.3373, 0.188], ["O", 0.5627, 0.1918, 0.5375], ["Zr", 0.2705, 0.6322, 0.0629], ["O", 0.5775, 0.2713, 0.0783], ["Zr", 0.6807, 0.6299, 0.2455], ["Ba", 0.1742, 0.4876, 0.5417], ["O", 0.1312, 0.273, 0.596], ["Ba", 0.0423, 0.3133, 0.8559], ["Zr", 0.904, 0.8798, 0.26], ["O", 0.8557, 0.1156, 0.701], ["O", 0.8542, 0.8207, 0.6513], ["Zr", 0.5166, 0.6627, 0.9367], ["O", 0.2846, 0.6238, 0.407], ["Zr", 0.9231, 0.6242, 0.3735], ["Ba", 0.4457, 0.8471, 0.1784], ["O", 0.9812, 0.3752, 0.0338], ["O", 0.0374, 0.9856, 0.2317], ["Zr", 0.2352, 0.176, 0.5171], ["Ba", 0.074, 0.8679, 0.579], ["Ba", 0.6644, 0.2171, 0.717], ["O", 0.7469, 0.6472, 0.0996], ["Zr", 0.8702, 0.0703, 0.8557], ["O", 0.3258, 0.1075, 0.6362], ["Ba", 0.9528, 0.177, 0.5278], ["Ba", 0.9007, 0.1381, 0.138], ["O", 0.2306, 0.4286, 0.883], ["Ba", 0.8883, 0.6163, 0.716], ["O", 0.6762, 0.3451, 0.3958], ["N", 0.7794, 0.1814, 0.9277], ["Ba", 0.4141, 0.3681, 0.9938], ["O", 0.5117, 0.3671, 0.7702], ["O", 0.2039, 0.8588, 0.3947], ["O", 0.0609, 0.5024, 0.7411], ["O", 0.3429, 0.3265, 0.5163], ["Zr", 0.1702, 0.715, 0.3371], ["Zr", 0.5048, 0.3247, 0.4738], ["O", 0.8661, 0.3807, 0.4951], ["O", 0.7951, 0.9979, 0.2612], ["N", 0.1235, 0.0565, 0.4823], ["O", 0.4007, 0.867, 0.6633], ["O", 0.5118, 0.6714, 0.7551], ["Zr", 0.7266, 0.4806, 0.5095], ["O", 0.5464, 0.7014, 0.304], ["Zr", 0.7931, 0.8002, 0.5038], ["Ba", 0.4706, 0.7126, 0.5136], ["O", 0.9731, 0.2453, 0.3123], ["N", 0.8089, 0.6315, 0.5136], ["O", 0.1573, 0.7596, 0.7625], ["O", 0.339, 0.6676, 0.9043], ["N", 0.5548, 0.4892, 0.5443], ["O", 0.3072, 0.2236, 0.1074], ["O", 0.8001, 0.7408, 0.3128], ["O", 0.2888, 0.6, 0.6943], ["O", 0.6438, 0.8641, 0.5137], ["Zr", 0.1826, 0.5708, 0.8192], ["O", 0.9244, 0.8729, 0.4309], ["Ba", 0.7478, 0.3862, 0.9914], ["Ba", 0.6059, 0.0721, 0.0016], ["O", 0.4388, 0.6309, 0.0844], ["Ba", 0.0362, 0.8356, 0.9242], ["N", 0.4697, 0.289, 0.3089], ["Ba", 0.322, 0.307, 0.7317], ["O", 0.2489, 0.7368, 0.1843], ["O", 0.5996, 0.4851, 0.1972], ["O", 0.1283, 0.6428, 0.9702], ["Zr", 0.5709, 0.5073, 0.7225], ["O", 0.2917, 0.0048, 0.2061], ["O", 0.2574, 0.1646, 0.3455], ["Zr", 0.7688, 0.7858, 0.9977], ["O", 0.7944, 0.9278, 0.8987], ["O", 0.7286, 0.4711, 0.6868], ["O", 0.5522, 0.0422, 0.7852], ["Zr", 0.1683, 0.0095, 0.3277], ["O", 0.3143, 0.9093, 0.862], ["O", 0.7786, 0.5235, 0.3308], ["Ba", 0.6335, 0.0466, 0.3917], ["O", 0.6014, 0.5282, 0.9006], ["O", 0.3516, 0.1449, 0.8659], ["Ba", 0.9615, 0.5812, 0.0857], ["O", 0.7805, 0.3053, 0.1963], ["O", 0.9842, 0.4842, 0.2952], ["Zr", 0.3932, 0.0236, 0.7605], ["O", 0.0231, 0.0768, 0.9255], ["O", 0.0147, 0.7159, 0.2599], ["Zr", 0.6154, 0.3284, 0.2295], ["O", 0.5151, 0.0528, 0.2154]]}, "structure_after_r2scan": {"lattice_angstrom": [[12.378, -0.075, 0.108], [-0.075, 11.659, -0.403], [0.108, -0.403, 12.26]], "sites_fractional": [["Ba", 0.6241, 0.8463, 0.7448], ["O", 0.8896, 0.71, 0.962], ["N", 0.587, 0.787, 0.998], ["Zr", 0.8581, 0.3638, 0.3271], ["Ba", 0.2035, 0.11, 0.9858], ["Zr", 0.3059, 0.7734, 0.781], ["Zr", 0.3888, 0.1632, 0.2199], ["Ba", 0.4031, 0.4966, 0.2652], ["O", 0.8139, 0.9058, 0.1454], ["O", 0.2001, 0.5346, 0.1886], ["O", 0.0833, 0.653, 0.4356], ["Ba", 0.1303, 0.329, 0.2085], ["O", 0.5623, 0.1785, 0.5279], ["Zr", 0.2546, 0.5981, 0.0465], ["O", 0.5922, 0.2564, 0.0692], ["Zr", 0.678, 0.6344, 0.2651], ["Ba", 0.1695, 0.4957, 0.531], ["O", 0.1397, 0.2815, 0.5903], ["Ba", 0.023, 0.2798, 0.8081], ["Zr", 0.9039, 0.8867, 0.286], ["O", 0.9026, 0.1378, 0.7046], ["O", 0.8342, 0.8981, 0.6742], ["Zr", 0.5022, 0.6517, 0.9427], ["O", 0.2945, 0.633, 0.3886], ["Zr", 0.9266, 0.6483, 0.3853], ["Ba", 0.4215, 0.8408, 0.168], ["O", 0.0432, 0.2844, 0.0261], ["O", 0.0305, 0.982, 0.2199], ["Zr", 0.2387, 0.1776, 0.5063], ["Ba", 0.1331, 0.862, 0.5486], ["Ba", 0.6739, 0.1876, 0.6991], ["O", 0.7488, 0.6468, 0.1213], ["Zr", 0.868, 0.028, 0.8256], ["O", 0.3197, 0.1032, 0.6204], ["Ba", 0.9453, 0.1581, 0.5021], ["Ba", 0.9057, 0.1405, 0.0996], ["O", 0.258, 0.4724, 0.9011], ["Ba", 0.9038, 0.6862, 0.7533], ["O", 0.7049, 0.2802, 0.3595], ["N", 0.7804, 0.1535, 0.9051], ["Ba", 0.4398, 0.3489, 0.9664], ["O", 0.5309, 0.347, 0.7502], ["O", 0.2206, 0.855, 0.3454], ["O", 0.0453, 0.4945, 0.7418], ["O", 0.358, 0.3327, 0.5107], ["Zr", 0.1758, 0.6894, 0.296], ["Zr", 0.5178, 0.3209, 0.4727], ["O", 0.8621, 0.383, 0.5004], ["O", 0.8179, 0.9854, 0.4007], ["N", 0.1292, 0.0526, 0.4597], ["O", 0.3849, 0.8589, 0.6669], ["O", 0.5056, 0.657, 0.7668], ["Zr", 0.7589, 0.51, 0.5376], ["O", 0.5405, 0.7115, 0.3051], ["Zr", 0.8031, 0.8425, 0.5196], ["Ba", 0.4683, 0.7063, 0.5101], ["O", 0.9625, 0.2401, 0.3022], ["N", 0.8398, 0.6676, 0.5423], ["O", 0.14, 0.7546, 0.7893], ["O", 0.3368, 0.7081, 0.9259], ["N", 0.5869, 0.483, 0.549], ["O", 0.3243, 0.2617, 0.1141], ["O", 0.7946, 0.7538, 0.3329], ["O", 0.2741, 0.6034, 0.6965], ["O", 0.6421, 0.8564, 0.5279], ["Zr", 0.1591, 0.5763, 0.8181], ["O", 0.9589, 0.8351, 0.4388], ["Ba", 0.7393, 0.3699, 0.9679], ["Ba", 0.6121, 0.0441, 0.9927], ["O", 0.4166, 0.5721, 0.0686], ["Ba", 0.068, 0.8364, 0.014], ["N", 0.4837, 0.2888, 0.307], ["Ba", 0.3256, 0.3417, 0.7177], ["O", 0.2307, 0.746, 0.1393], ["O", 0.6018, 0.4827, 0.2151], ["O", 0.1072, 0.6219, 0.9747], ["Zr", 0.5863, 0.5031, 0.7274], ["O", 0.276, 0.0232, 0.164], ["O", 0.2649, 0.1697, 0.335], ["Zr", 0.7596, 0.7901, 0.0264], ["O", 0.7701, 0.8975, 0.8957], ["O", 0.7471, 0.5151, 0.7117], ["O", 0.5372, 0.0407, 0.7856], ["Zr", 0.1718, 0.0073, 0.3], ["O", 0.2919, 0.9389, 0.854], ["O", 0.7704, 0.5332, 0.3648], ["Ba", 0.6184, 0.0258, 0.3822], ["O", 0.5935, 0.5129, 0.905], ["O", 0.3355, 0.1786, 0.8465], ["Ba", 0.9468, 0.5534, 0.0959], ["O", 0.7974, 0.3463, 0.1675], ["O", 0.9718, 0.4915, 0.2985], ["Zr", 0.3806, 0.0366, 0.7527], ["O", 0.0011, 0.0273, 0.9155], ["O", 0.0017, 0.7278, 0.2429], ["Zr", 0.6294, 0.3185, 0.2212], ["O", 0.5063, 0.0435, 0.2003]]}, "run_times": ["r²SCAN and HSE06 on the channel's crystal in our DFT code (8 atoms): 8 s on 16 vCPUs (Intel Xeon).", "melt, quench and vibrations of the glass with PET-MAD, 6 runs (97 atoms): 1,529 to 1,583 s each on 4 vCPUs (AMD EPYC).", "r²SCAN relaxation of the glass in our DFT code, 6 runs (97 atoms): 245 to 844 s each on 16 vCPUs (AMD EPYC, Intel Xeon).", "levels of the glass in our DFT code, once with HSE06 and twice with dielectric-dependent PBE0, 6 runs (97 atoms): 289 to 445 s each on 16 vCPUs (AMD EPYC).", "melt and quench of the insulator on the channel with PET-MAD, 10 runs (267 atoms): 1,017 to 1,585 s each on 16 vCPUs (AMD EPYC).", "r²SCAN relaxation of the stack in our DFT code, 10 runs (363 atoms): 269 to 613 s each on 16 vCPUs (AMD EPYC, Intel Xeon)."]}